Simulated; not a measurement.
{"formula": "CsKPtH2", "space_group": "R3m", "property": "spin–orbit splittings at the band edges", "method": {"name": "r²SCAN with spin–orbit coupling", "program": "dft", "known_error": "In our tests on 11 semiconductors with no atom heavier than tellurium, r²SCAN's split-off energies were typically 5% under the measured ones (in Carrier and Wei, arXiv:cond-mat/0403409), while its gaps are usually too narrow, and its spin splittings have had only one test against measurement (Sakano et al., arXiv:1205.3005)."}, "notes": ["The bands, and so the gap, were made self-consistent with spin–orbit coupling, with no atom moved.", "Coordinates of k are in the reciprocal axes of the conventional cell.", "The remaining notes are on the crystal's structure and ground state.", "The gap in r²SCAN+rVV10 is typically 20 to 30% too narrow, by our tests.", "With spin–orbit coupling a gap in r²SCAN+rVV10 is usually too narrow, so it needn't be nearer the real one than the gap without."], "values": {"r²SCAN_gap_without_the_coupling_eV": 2.69, "r²SCAN_gap_with_the_coupling_eV": 2.18, "valence_top_at": "near k = (0.33, 0.33, 0.25)", "conduction_bottom_at": "near k = (0, 0.39, 0.1)", "valence_spin_splitting_meV": 230, "conduction_spin_splitting_meV": 28}, "structure": {"cell": {"a": 5.254, "c": 17.54}, "sites": [["Cs", "3a", 0, 0, 0], ["K", "3a", 0, 0, 0.4896], ["Pt", "3a", 0, 0, 0.7421], ["H", "3a", 0, 0, 0.6465], ["H", "3a", 0, 0, 0.8354]], "relaxed_in": "r²SCAN+rVV10", "starting_structure": "a calculated one from the Open Quantum Materials Database"}, "ground_state": {"method": "r²SCAN+rVV10", "program": "dft", "energy_above_hull_meV_per_atom": 44, "magnetic_order": "none"}, "notes_on_the_results": {"notes": ["Without the coupling, neither edge is a threefold level that lies clear of the other bands, so no split-off energy is given.", "Spins at the valence edge: the band's two branches lie 230 meV apart, with their spins along [0 0 1]. The edge is a valley away from the k-points at which time reversal makes them meet, so it has no linear coefficient.", "Spins at the conduction edge: the band's two branches lie 28 meV apart. The edge is a valley away from the k-points at which time reversal makes them meet, so it has no linear coefficient. Of such points the band comes nearest to the edge at the zone-boundary point k = (0.5, 0, 0.5), 170 meV higher, near which its branches part by 2αk, with α of 0.26 eV Å along [0 1 0], 0.15 along [2 1 −2], and next to nothing at right angles to both."]}, "run_times": {"this_property": ["r²SCAN single point, 2 runs (5 atoms): 5 s (108 k-points) and 6 s (245 k-points) on 4 vCPUs (Intel Xeon).", "r²SCAN single point with band energies, 3 runs (5 atoms, 108 k-points): from 11 s (bands at 62 k-points) to 11 s (bands at 76 k-points) on 4 vCPUs (Intel Xeon), summing to 33 s.", "r²SCAN+SOC single point with band energies (5 atoms, 108 k-points, with a search for the band edges over many further k-points): 17 s on 16 vCPUs (Intel Xeon).", "Together these used 7.5 vCPU-minutes."]}}